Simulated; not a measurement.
{"formula": "Bi2O2Se", "space_group": "I4/mmm", "property": "the gap in a hybrid made for molecules, with unscreened exchange at long range", "method": {"name": "a long-range corrected hybrid, starting from the crystal as relaxed in r²SCAN", "program": "dft", "settings": {"hybrid": "LC-wPBE"}, "run_in": "LC-ωPBE", "as_run": ["The DFT code calculated the crystal as relaxed in r²SCAN, with no atom moved, in LC-ωPBE, which has no exact exchange at short range and 100% at long range, on PBE."], "in_general": "CAM-B3LYP (Yanai et al., 2004) and LC-ωPBE (Vydrov and Scuseria, 2006) lack a crystal's screening. Spin–orbit coupling and zero-point motion are left out. Allowing for those, in our tests CAM-B3LYP's gaps were 1 to 3 eV too wide in semiconductors and main-group oxides, and LC-ωPBE's 4 to 5, reaching 5 and 7 with partly filled d shells. CAM-B3LYP was within about 1 eV in alkali halides and alkaline-earth fluorides. The DFT code gives the levels and the moments. Our own scripts find the band edges, taking levels between the k-mesh's points from a like hybrid of shorter range.", "caveats": ["Spin–orbit coupling, which is left out, may narrow this gap. In our tests on 266 insulators with bismuth, pooled over methods from PBE and r²SCAN to hybrids and G₀W₀, it took 0.45 eV off the gap in the median, and up to 1.7."]}, "notes": ["The DFT code calculated the crystal as relaxed in r²SCAN, with no atom moved, in LC-ωPBE, which has no exact exchange at short range and 100% at long range, on PBE."], "values": {"band_gap_by_LC-ωPBE_in_eV": 5.29}, "structure": {"cell": {"a": 3.893, "c": 12.287}, "sites": [["Bi", "4e", 0, 0, 0.3524], ["O", "4d", 0, 0.5, 0.25], ["Se", "2a", 0, 0, 0]], "relaxed_in": "r²SCAN", "starting_structure": "a calculated one from the Materials Project"}, "notes_on_the_results": {"notes": ["Band gap (LC-ωPBE): 5.29 eV, indirect, from the zone-boundary point k = (0.5, 0, 0.5) to Γ. The least direct gap is 6.49 eV, at the zone-boundary point k = (0, 0, 1). Spin–orbit coupling, which is left out, may narrow this gap. In our tests on 266 insulators with bismuth, pooled over methods from PBE and r²SCAN to hybrids and G₀W₀, it took 0.45 eV off the gap in the median, and up to 1.7. r²SCAN's own gap is 0.84 eV, and its least direct gap is 1.79 eV. Here k is in the reciprocal axes of the conventional cell."]}, "run_times": {"this_calculation": ["LC-ωPBE single point (5 atoms, 147 k-points): 21 s on 16 vCPUs (Intel Xeon).", "The DFT code, double-range-separated hybrid single point with band energies (5 atoms, 147 k-points, bands at 4 k-points): 46 s on 16 vCPUs (Intel Xeon).", "Together these used 18 vCPU-minutes."]}}